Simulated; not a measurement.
{"formula": "AgGaTe2", "space_group": "I-42d", "property": "an insulator's onset of absorption, refractive index and limiting solar efficiency", "method": {"name": "an absorption spectrum, starting from the crystal as relaxed in r²SCAN+rVV10", "program": "dft", "settings": {"gap": "G0W0", "wavelength": 589, "thickness": 500}, "run_in": "r²SCAN+rVV10", "by_quantity": ["optical gap: r²SCAN+rVV10 with independent particles and G₀W₀'s gap, where absorption reaches 1 per μm", "band gap: G₀W₀ from r²SCAN", "birefringence: r²SCAN+rVV10 with independent particles and G₀W₀'s gap, at long wavelengths; in size", "electronic permittivity: r²SCAN+rVV10 with independent particles and G₀W₀'s gap; a mean over directions", "refractive index: r²SCAN+rVV10 with independent particles and G₀W₀'s gap, at long wavelengths; a mean over directions"], "in_general": "Direct transitions are summed as independent particles, usually on r²SCAN's bands, and all are moved by one shift, to the chosen method's least direct gap. Excitons, local fields, phonons and spin–orbit coupling are left out. G₀W₀'s gap includes the DFT code's correction for its incomplete basis. Abbe numbers are typically a quarter too high, and absorption near the edge is often only half the measured. The DFT code gives the shifted dielectric function and the gap's transitions, from few k-points, since it interpolates by k·p theory. Our own scripts work out the absorption, indices, Kane energy and a film's limiting efficiency under NREL's ASTM G173 spectrum.", "caveats": ["A shift to G₀W₀'s gap, with no excitons to draw the absorption back down, tends to make the index and its dispersion too low, most where the gap is wide."]}, "notes": ["If p, d or f levels of Te form a band edge, spin–orbit coupling mixes them, which can shrink the spread between polarisations.", "A shift to G₀W₀'s gap, with no excitons to draw the absorption back down, tends to make the index and its dispersion too low, most where the gap is wide. Our tests of the index and the Abbe number were with HSE06's gap."], "caution": "Some of these results are doubtful; see the notes after them.", "structure": {"cell": {"a": 6.327, "c": 12.05}, "sites": [["Ag", "4a", 0, 0, 0], ["Ga", "4b", 0, 0, 0.5], ["Te", "8d", 0.2684, 0.25, 0.125]], "relaxed_in": "r²SCAN+rVV10", "starting_structure": "a measured one from the Crystallography Open Database"}, "values": {"photon_energy_at_which_absorption_reaches_1_per_μm_in_eV": 1.54, "height_of_the_onset_of_absorption_above_the_band_gap_in_eV": 0.14, "Kane_energy_of_the_transition_across_the_least_direct_gap_in_eV": 3.41, "spread_of_the_onset_of_absorption_between_polarisations_in_eV": 0.17, "absorption_coefficient_at_589_nm_in_per_μm": 6.1, "limiting_solar_efficiency_of_a_film_500_nm_thick_in_%": 28.9, "refractive_index_at_589_nm": 3.55, "refractive_index_at_589_nm_if_that_lies_below_the_direct_gap": null, "long-wave_refractive_index_by_independent_particles": 2.98, "electronic_permittivity_by_independent_particles": 8.91, "birefringence_at_589_nm": 0.026, "birefringence_at_589_nm_if_that_lies_below_the_direct_gap": null, "long-wave_birefringence_by_independent_particles": 0.005, "Abbe_number": null, "band_gap_by_G₀W₀_to_which_the_spectrum_is_moved_in_eV": 1.41}, "notes_on_the_results": {"notes": ["Optical spectrum by independent particles, in the DFT code with r²SCAN+rVV10, without excitons, local fields, phonons or spin–orbit coupling. Every transition is moved up by 0.63 eV, which makes the least direct gap the same as in G₀W₀ from r²SCAN, 1.41 eV. That is also its band gap.", "The transition across r²SCAN+rVV10's least direct gap, at Γ, is allowed: its Kane energy 2|p|²/m is 3.41 eV, as a mean over polarisations (0.00 across c and 10 along c).", "Averaged over polarisations, absorption reaches 1 per μm (10⁴ cm⁻¹) at 1.54 eV, which is 0.14 eV above the band gap of 1.41 eV, and 10 per μm at 2.34 eV. At 589 nm (2.10 eV) it is 6.1 per μm.", "Some polarisation reaches 1 per μm at 1.44 eV, and at 1.61 eV all of them do, a spread of 0.17 eV. By axis, it is first reached at 1.61 eV across c and 1.44 eV along c.", "Up to 8 eV, the mean ε₂ has peaks of 10 at 2.8 eV and 13 at 5.2 eV.", "With the ions held, the mean permittivity is 8.91 in the static limit, for a long-wave index of 2.98 and a birefringence of 0.005. At 589 nm the mean refractive index is 3.55 (3.56 across c and 3.53 along c), with a birefringence of 0.026. That photon's energy lies above the direct gap, so the index there is the real part of a complex one, and can change fast with the wavelength. The mean index rises by 0.5944 from 656 to 486 nm, for an Abbe number of 4.3, which doesn't count, since the crystal absorbs at or near those wavelengths.", "Sunlight (AM1.5G) offers 32.5 mA/cm² above the band gap of 1.41 eV, of which a film 500 nm thick on a mirror, with no reflection at its front, absorbs 28.3. With only the radiative loss of a perfect absorber with that gap, the film's efficiency would be 28.9%.", "The compact d levels of Ag converge very slowly with the basis in GW, so where they form a band edge, the gap rests on the DFT code's correction for that basis, and may be off by a few tenths of an eV."], "on_the_method": {"caveats": ["The compact d levels of Ag converge very slowly with the basis in GW, so where they form a band edge, the gap rests on the DFT code's correction for that basis, and may be off by a few tenths of an eV."]}}, "run_times": {"this_calculation": ["G₀W₀@r²SCAN quasiparticle energies with their ground state (8 atoms, 32 k-points, 612 bands, 100 eV screening cutoff): 5.7 min on 4 vCPUs (AMD EPYC).", "G₀W₀@r²SCAN quasiparticle energies with their ground state (8 atoms, 75 k-points, 612 bands, 100 eV screening cutoff): 9.2 min on 16 vCPUs (AMD EPYC).", "G₀W₀@r²SCAN quasiparticle energies without the basis correction, with their ground state (8 atoms, 75 k-points, 612 bands, 100 eV screening cutoff): 86 s on 16 vCPUs (Intel Xeon).", "G₀W₀@r²SCAN quasiparticle energies with the basis correction, with their ground state (8 atoms, 75 k-points, 376 bands, 100 eV screening cutoff): 72 s on 16 vCPUs (Intel Xeon).", "r²SCAN+rVV10 single point with band energies (8 atoms, 5×5×5 k-mesh, bands at 15 k-points): 20 s on 4 vCPUs (AMD EPYC).", "r²SCAN+rVV10 single point with independent-particle optics (8 atoms, 147 k-points, 43 empty bands, k·p interpolation between the k-points): 5.0 min on 4 vCPUs (Intel Xeon).", "r²SCAN+rVV10 single point with independent-particle optics (8 atoms, 147 k-points, 1 k-point for the optics, 14 empty bands): 36 s on 4 vCPUs (AMD EPYC).", "Together these used 3.9 vCPU-hours."]}}